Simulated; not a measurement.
{"property": "capture of carriers at a defect's level", "host": "litharge-type SnO", "formula": "SnO", "space_group": "P4/nmm", "defect": "a vacancy of O", "symbol": "v_O", "level": "(+1/0)", "series": ["Capture at the levels of v_O in litharge-type SnO", "Capture at the (+1/0) level of v_O in litharge-type SnO, alone and with a neighbouring defect", "Capture at the (+1/0) level of defects on a site of O in litharge-type SnO", "Capture at the (+1/0) level of a vacancy on an anion's site, in several hosts"], "method": "Every value is calculated by DFT, and not measured, in our plane-wave PAW DFT code. Each is under its method's name: the screened hybrid HSE06; DD-r²SCAN, which is r²SCAN with a share of 1/ε∞ = 0.149 of unscreened exact exchange; the middle-range hybrid HISS; or plain r²SCAN, whose gap is too narrow. The cell has 120 sites, on r²SCAN's lattice, with one mean-value k-point and smooth cutoffs centred on 510 eV (HSE06 and HISS) and 540 eV (DD-r²SCAN and r²SCAN). Each charge's start came from a search of many sites, shapes and spins in r²SCAN and HSE06, on an earlier build. HSE06 relaxed those starts. To find two states that a downhill path joins, one charge's structure is then given the other charge and relaxed. Each method relaxed both states at those spins, and followed each along the line through the minima, with closed shells kept unpolarised. Lower electronic states were searched for at both minima's structures, and not at the other points. The points take a looser SCF tolerance than the default, which moved a test's energy by under 0.2 meV. Where the carrier leaves its orbital on the defect, the difference of the two curves is extended as a straight line. Levels have Kumagai and Oba's correction (Phys. Rev. B 89, 195205), and count from that method's own band edges. The ions beyond the cell are added, as a second vibration that a point charge displaces, to the relaxation energies, Huang–Rhys factors, light, barriers and cross-sections. Cross-sections follow Alkauskas, Yan and Van de Walle (Phys. Rev. B 90, 075202), on each method's anharmonic curves. All take HSE06's electron–phonon coupling with the bands within 26 meV of the edge, uncorrected for the cell's charge, and a point charge's Sommerfeld factor at HSE06's harmonic mean mass. That analysis is by our own code. There is no spin–orbit coupling, dispersion term, vibrational entropy or narrowing of the gap by vibrations.", "lab_check": {"result": "This kind missed most of the marks that were set before it was compared with measurements. Only its levels passed. The figures are HSE06's, mostly for Si, Ge and GaN, and no gate oxide or silicon nitride was checked.", "levels": "Passed in HSE06 and DD-r²SCAN, and missed in the other two. 55 of 57 were found, and missed by 0.13 eV on average (10% of the gap), and by up to 0.67. DD-r²SCAN's missed by 0.13, HISS's by 0.18 and r²SCAN's by 0.28. Differences within a host missed by 0.14 eV, which is 90% of their mean size, though those over 0.2 eV had the right sign in 93% of pairs. The only three in oxides (Ga₂O₃ and ZnO) were all about 0.4 eV too shallow (34 to 71% of their depth). HSE06's gaps of GaN and AlN are 8% too narrow, and the other hybrids' 5 to 16% too wide. Oxides' gaps may be further off.", "relaxation_energies": "Missed. 20 were too large by 0.17 eV on average (53% of the measured mean), as an offset and not a factor, and the other hybrids' were larger still. In GaN about 0.07 eV of that comes from how the measured ones are defined. Changes within a host were good to 28%, and those over 0.1 eV had the right sign in 96% of pairs. Ten phonon energies were 37% too low, largely as they leave out the ions beyond the cell.", "light": "Missed. All 16 energies were too low, by 0.45 eV on average (17%; DD-r²SCAN's missed by 12% and HISS's by 11%) and by up to 1.3 in ZnO, though changes over 0.2 eV within a host all had the right sign. Ten widths in GaN were within 11% on average, but their order was unreliable.", "cross_sections": "Missed badly. 30 of 44 got a value. The 16 that release under three times their relaxation energy were off by a median factor of 10, and by up to 10⁵. The other 14 were off by a median factor of about 6,000, and by up to 10¹⁰ or more, nearly all too low, as were all 7 at attractive centres.", "barriers": "Missed. The cross-sections' own had a value for only 11, which missed by 0.02 eV on average, or as much as their size. Of the 16 classical barriers on the curves, 8 were under 0.1 eV, and the rest were 0.12 to 2.3 eV. So a high barrier or a small cross-section here doesn't show that the real capture is slow."}, "known_error": "A random sample, of 69 levels of 25 defects, was repeated in HSE06 in a cell about twice as large, at one k-point. In gaps over 2 eV the levels moved by 0.3% of the gap on average, the relaxation energies by 1.5% of their mean and the barriers by 5% of theirs. In narrower gaps those were 1.3%, 7% and 27%, the last mostly in a few cases. Cross-sections typically moved under twofold, but at worst by over 10⁵ (in Ge). By the later, fuller set of those repeats, about one in nine distances between the minima, and one in seven Huang–Rhys factors, moved by 10% or more. Searching 26 crossings in all coordinates changed their barriers by about 20% of their mean, and lowered 5 by over 0.1 eV. In a small cell, VASP's HSE06 repeated 172 sums of the two relaxation energies to 0.3% of their mean in the wider gaps, and to 0.5% in the narrower. In one more it ended in another electronic state, and was 55% higher. A barrier that rests on an extended curve is rough. Searching 61 defects again, with three times the random moves, found a lower state at 7 of their 183 stable charges (4%).", "definitions": "Q is the mass-weighted distance along the straight line from the higher charge's minimum (x = 0) to the lower's (x = 1). A charge's relaxation energy is its energy at the other's structure above its own minimum. Its phonon energy is from the cell's curvature along Q about that minimum, and its Huang–Rhys factor counts the phonons in its relaxation. A barrier on the curves is the least classical energy at which the two states meet, with the carrier at its band's edge. Tunnelling or a crossing off the line can make a real activation energy far lower, and a repulsive centre's field adds to it. Marcus's is (released − λ)²/4λ, for the mean relaxation energy λ, where the two are within twofold. A capture is inverted if it releases more than the final charge's relaxation energy. Light's energies are vertical ones, between the level and that band's edge. They're given where they lie in the gap and both charges keep the carrier on the defect, and don't show that it glows. A width is at half height, for a Gaussian. It takes one vibration along the line for all those in the cell, and so is narrower than they would give wherever soft and stiff ones both take part. A cross-section is for direct capture by many phonons alone, into one final structure, and is the coefficient over √(3kT/m), with the density-of-states mass. It leaves out capture through excited or hydrogen-like states, other vibrations, Auger capture and light, so a real one can be far larger. The carrier is taken to be in its band, though many oxides trap holes by themselves. A host's atom between the sites, with an empty site beside it, has sometimes just swung aside by about 1 Å, with its bonds whole. A small v is a vacancy.", "notes_with_values_in_HSE06_unless_they_name_another_method": ["Some of these results are doubtful; see the notes after them."], "band_gap_eV": {"HSE06": 0.66, "DD-r²SCAN": 1.06, "HISS": 0.95, "r²SCAN": 0.37}, "level_above_valence_band_eV": {"HSE06": 0.21, "DD-r²SCAN": 0.35, "HISS": 0.29, "r²SCAN": 0.01}, "distance_between_the_minima_u½Å": {"HSE06": 3.37, "DD-r²SCAN": 3.22, "HISS": 3.19, "r²SCAN": 3.34}, "longest_move_of_an_atom_Å": {"HSE06": 0.15, "DD-r²SCAN": 0.14, "HISS": 0.14, "r²SCAN": 0.15}, "part_of_each_relaxation_energy_from_ions_beyond_the_cell_eV": 0.15, "states": [{"charge": 1, "net_spin_μB": 1, "structure_in_HSE06": "A 4-fold site of O is empty.", "relaxation_is_a_rough_one_from_an_extended_curve_in": "HSE06 and r²SCAN", "relaxation_energy_eV": {"HSE06": 0.45, "DD-r²SCAN": 0.44, "HISS": 0.47, "r²SCAN": 0.41}, "phonon_energy_meV": {"HSE06": 15, "DD-r²SCAN": 16, "HISS": 17, "r²SCAN": 14}, "Huang_Rhys_factor": {"HSE06": 22.0, "DD-r²SCAN": 21.0, "HISS": 22.0, "r²SCAN": 21.0}}, {"charge": 0, "net_spin_μB": 0, "structure_in_HSE06": "A 4-fold site of O is empty.", "relaxation_energy_eV": {"HSE06": 0.49, "DD-r²SCAN": 0.49, "HISS": 0.52, "r²SCAN": 0.44}, "phonon_energy_meV": {"HSE06": 17, "DD-r²SCAN": 17, "HISS": 18, "r²SCAN": 16}, "Huang_Rhys_factor": {"HSE06": 23.0, "DD-r²SCAN": 22.0, "HISS": 23.0, "r²SCAN": 21.0}}], "electron_capture": {"reaction": "v_O(+1) + e⁻ → v_O(0)", "centre": "attractive", "energy_released_eV": {"HSE06": 0.46, "DD-r²SCAN": 0.71, "HISS": 0.65, "r²SCAN": 0.36}, "barrier_rests_on_an_extended_curve_in": "DD-r²SCAN and HISS", "barrier_on_the_curves_eV": {"HSE06": 0.0, "DD-r²SCAN": 0.03, "HISS": 0.01, "r²SCAN": 0.0}, "Marcus's_barrier_eV": {"HSE06": 0.0, "DD-r²SCAN": 0.03, "HISS": 0.01, "r²SCAN": 0.0}, "emitted_light_eV": {"DD-r²SCAN": 0.22, "HISS": 0.13}, "no_cross_section": "No usable electron–phonon coupling was obtained."}, "hole_capture": {"reaction": "v_O(0) + h⁺ → v_O(+1)", "centre": "neutral", "energy_released_eV": {"HSE06": 0.21, "DD-r²SCAN": 0.35, "HISS": 0.29, "r²SCAN": 0.01}, "barrier_rests_on_an_extended_curve_in": "r²SCAN", "barrier_on_the_curves_eV": {"HSE06": 0.04, "DD-r²SCAN": 0.01, "HISS": 0.02, "r²SCAN": 0.1}, "Marcus's_barrier_eV": {"HSE06": 0.04, "DD-r²SCAN": 0.01, "HISS": 0.02, "r²SCAN": 0.1}, "absorbed_light_that_frees_the_carrier_eV": {"DD-r²SCAN": 0.84, "HISS": 0.82}, "direct_multiphonon_cross_section_at_300_K_cm²": {"HSE06": 1.4e-16, "DD-r²SCAN": 5.9e-16, "HISS": 2.9e-16, "r²SCAN": 5.8e-18}, "its_range_among_the_hybrids_in_decades": 0.6, "in_HSE06": {"coupling_eV_per_u½Å": 0.003, "coupling_taken_at": "v_O(+1)", "Sommerfeld_factor_at_300_K": 1.0, "coefficient_at_300_K_cm³_per_s": 9.3e-10, "cross_section_cm²": {"150 K": 1.2e-16, "450 K": 1.3e-16}, "its_activation_energy_near_300_K_eV": 0.0}}, "agreement_between_methods": {"the_level_lies": {"in the gap's lower half": "HSE06, DD-r²SCAN, HISS and r²SCAN"}, "the_lower_barrier_on_the_curves_is": {"neither, within 0.05 eV or both too high": "HSE06, DD-r²SCAN and HISS", "the electron's": "r²SCAN"}, "the_electron's_capture_is": {"not inverted": "HSE06 and r²SCAN", "inverted": "DD-r²SCAN and HISS"}, "the_hole's_capture_is": {"not inverted": "HSE06, DD-r²SCAN, HISS and r²SCAN"}, "range_of_λ_among_the_hybrids_as_percent_of_its_mean": 6}, "atoms_in_HSE06": {"orbital_that_takes_the_carrier": "By Löwdin's projections at x = 0.5 and one k-point, which can make like atoms differ, it has 17% on Sn1 (mostly p), 16% on Sn3 (mostly p), 15% on Sn2 (mostly p) and 14% on Sn4 (mostly p), and 10% on the half of the atoms that is furthest from the defect.", "bonds_and_near_distances_that_change_most_Å_from_+1_to_0": ["Sn4–Sn3 3.967 → 3.695", "Sn2–Sn3 3.639 → 3.451", "Sn1–Sn3 3.622 → 3.435", "Sn1–O5 2.162 → 2.251", "Sn3–O8 2.162 → 2.250", "Sn2–O6 2.158 → 2.242", "O7–Sn4 2.161 → 2.240", "Sn5–O2 2.278 → 2.220", "Sn6–O3 2.275 → 2.218"], "shortest_distances_between_a_vacancy's_neighbours_Å": ["Sn–Sn 3.62 → 3.43 (3.54 in the perfect crystal)", "Sn–Sn 3.64 → 3.45 (3.54 in the perfect crystal)", "Sn–Sn 3.64 → 3.45 (3.54 in the perfect crystal)", "Sn–Sn 3.65 → 3.48 (3.54 in the perfect crystal)", "Sn–Sn 3.83 → 3.68 (3.81 in the perfect crystal)", "Sn–Sn 3.97 → 3.69 (3.81 in the perfect crystal)"], "columns": "atom | place at x = 0, in Å from the defect's middle | move to x = 1, in Å | moments at x = 0 and 1, in μB | Bader charges likewise", "nearest_atoms": ["Sn1 | 1.92 0.02 -1.17 | -0.08 -0.01 0.04 | 0.17 0.00 | 1.14 0.99", "Sn2 | -1.91 0.00 -1.18 | 0.07 0.02 0.05 | 0.15 0.00 | 1.17 1.04", "Sn3 | 0.00 1.99 1.19 | 0.01 -0.14 -0.06 | 0.15 0.00 | 1.17 0.99", "Sn4 | 0.02 -1.98 1.20 | 0.00 0.13 -0.06 | 0.13 0.00 | 1.18 1.04", "O1 | -1.80 -1.85 0.01 | -0.07 -0.03 0.00 | 0.03 0.00 | -1.36 -1.35", "O2 | -1.83 1.84 0.00 | -0.08 0.06 0.01 | 0.03 0.00 | -1.36 -1.35", "O3 | 1.83 -1.85 -0.01 | 0.07 -0.06 0.00 | 0.03 0.00 | -1.36 -1.35", "O4 | 1.85 1.90 0.01 | 0.08 0.04 0.00 | 0.03 0.00 | -1.36 -1.35", "O5 | 3.78 0.01 -0.07 | 0.01 -0.01 0.06 | 0.01 0.00 | -1.35 -1.35", "O6 | -3.78 -0.01 -0.10 | -0.01 0.01 0.06 | 0.01 0.00 | -1.35 -1.35", "O7 | 0.02 -3.84 0.10 | -0.02 0.04 -0.05 | 0.01 0.00 | -1.35 -1.35", "O8 | -0.02 3.84 0.08 | 0.02 -0.04 -0.06 | 0.01 0.00 | -1.35 -1.35", "Sn5 | -1.90 3.82 -1.12 | 0.00 -0.01 0.00 | 0.01 0.00 | 1.35 1.35", "Sn6 | 1.89 -3.83 -1.12 | 0.00 0.01 0.00 | 0.01 0.00 | 1.35 1.35"]}, "curves_in_HSE06": {"columns": "x | Q in u½Å | the cell's energy in eV above its own minimum, of v_O(+1) | of v_O(0). Brackets mark a point that the curve leaves out, as one charge's electrons are changing their state there or before it, and a dash one that wasn't obtained.", "points": ["-2.86 | -9.63 | 2.091 | –", "-1.42 | -4.78 | 0.505 | (1.205)", "-0.67 | -2.26 | 0.138 | (0.777)", "0.00 | 0.00 | 0.000 | 0.340", "0.25 | 0.84 | 0.019 | 0.201", "0.50 | 1.68 | 0.077 | 0.093", "0.75 | 2.53 | 0.169 | 0.024", "1.00 | 3.37 | (0.288) | 0.000", "1.61 | 5.42 | (0.474) | 0.155", "2.19 | 7.37 | – | 0.614", "2.77 | 9.32 | – | 1.407", "3.37 | 11.37 | – | 2.596"]}, "host_crystal": {"primitive_cell_Å": ["3.8079 0.0000 0.0000", "0.0000 3.8079 0.0000", "0.0000 0.0000 4.9387"], "supercell_matrix": [[-1, -2, 2], [2, 1, 2], [-2, 3, 0]], "nearest_image_Å": 13, "means_over_directions_in_HSE06": {"optical_permittivity": 6.71, "static_permittivity": 18.8, "mean_longitudinal_optical_phonon_meV": 57}, "masses_of_one_band_and_valley_in_HSE06": {"electron": {"density_of_states": 0.31, "harmonic_mean": 0.27}, "hole": {"density_of_states": 3.0, "harmonic_mean": 1.3}}}, "notes_on_the_results": {"notes_with_values_in_HSE06_unless_they_name_another_method": ["v_O(+1) is never the lowest charge (a negative U), by at least 0.08 eV: +2 and 0 are equal at 0.28 eV from the valence band's edge.", "In r²SCAN the curves leave out one or more points at or between the minima, from where the energy or slope breaks from their trend, so barriers beyond that are less sure."]}, "run_times": ["HSE06 relaxation and search for lower electronic states in our DFT code, 3 runs (119 atoms): 20 to 24 s each on one H100.", "HSE06 in our DFT code: both charges' relaxations, the points of both curves, and the searches for lower electronic states (119 atoms): 134 s on one H100.", "HSE06 relaxation of the perfect supercell, and band edges in the primitive cell, in our DFT code (120 atoms): 12 s on one H100.", "HSE06 electron–phonon couplings with the band edges in our DFT code (119 atoms): 138 s on one H100.", "DD-r²SCAN in our DFT code: both charges' relaxations, the points of both curves, and the searches for lower electronic states (119 atoms): 189 s on one H100.", "DD-r²SCAN relaxation of the perfect supercell, and band edges in the primitive cell, in our DFT code (120 atoms): 20 s on one H100.", "HISS in our DFT code: both charges' relaxations, the points of both curves, and the searches for lower electronic states (119 atoms): 183 s on one H100.", "HISS relaxation of the perfect supercell, and band edges in the primitive cell, in our DFT code (120 atoms): 50 s on one H100.", "r²SCAN in our DFT code: both charges' relaxations, the points of both curves, and the searches for lower electronic states (119 atoms): 501 s on 32 vCPUs (AMD EPYC).", "r²SCAN relaxation of the perfect supercell, and band edges in the primitive cell, in our DFT code (120 atoms): 33 s on 32 vCPUs (Intel Xeon)."]}